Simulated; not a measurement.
{"formula": "AgAuC4S4O12F12", "space_group": "C2/c", "property": "orbital make-up of the electronic states", "method": {"name": "r²SCAN+rVV10, with Löwdin's projections of the states", "program": "our DFT code", "known_error": "In our tests on 61 crystals, our DFT code and VASP agreed within 0.05 eV on a centre and 1 point on a share nine times in ten, but another choice of orbitals often changes a share by 10 to 60% of itself, and typically moves a centre by 0.1 eV, or by 0.3 for an early metal's d and 0.7 for a metal's p."}, "notes": ["Our DFT code projects the states on free atoms' orbitals, made orthogonal by Löwdin's method, and our own script averages over energy, so counts and shares are approximate.", "A shell's centre is the mean energy of the middle 80% of its filled states, over all its element's atoms, and its marks are the means around their 10% and 90% points. Its count includes its share of the bonds, so a formally empty shell has one too.", "Energies are from the valence-band top, and states are counted down to −12 eV. A shell may have gaps between its marks, so its centre is a mean and needn't be a level. Weight in a distant band can pull a mark far out, and the centre too.", "The shares of the highest filled and the lowest empty state are means over any states that are degenerate with them. Those within 0.3 eV can differ, since a flatter band nearby can outweigh that state.", "The rest of the states lies in shells that aren't named, such as most elements' outer s, or in no orbital, as between the atoms. Most metals' empty p shells aren't projected on, so their neighbours' counts and shares take in part of that weight.", "These states are calculated without spin–orbit coupling, which would split Au 5d.", "The remaining notes are on the crystal's structure and ground state.", "r²SCAN+rVV10 puts Cu's and Ag's filled d levels too high, so such a compound's gap is typically 0.8 to 1.5 eV too narrow, and can close."], "caution": "Some of these results are doubtful; see the notes after them.", "structure": {"cell": {"a": 21.672, "b": 4.787, "c": 17.236, "beta": 101.89}, "sites": [["Ag", "4e", 0, 0.3502, 0.25], ["Au", "4a", 0, 0, 0], ["C", "8f", 0.171, 0.2192, 0.9078], ["C", "8f", 0.1732, 0.1799, 0.6468], ["S", "8f", 0.0846, 0.1593, 0.8811], ["S", "8f", 0.0925, 0.3315, 0.6265], ["O", "8f", 0.0542, 0.4273, 0.878], ["O", "8f", 0.0523, 0.0656, 0.6091], ["O", "8f", 0.0773, 0.0118, 0.4533], ["O", "8f", 0.0859, 0.4924, 0.0582], ["O", "8f", 0.0755, 0.0077, 0.3104], ["O", "8f", 0.0867, 0.4467, 0.7015], ["F", "8f", 0.1858, 0.3774, 0.9719], ["F", "8f", 0.1881, 0.348, 0.8472], ["F", "8f", 0.1878, 0.0884, 0.5801], ["F", "8f", 0.2004, 0.0247, 0.4204], ["F", "8f", 0.1763, -0.0296, 0.6977], ["F", "8f", 0.2135, 0.6213, 0.178]], "relaxed_in": "r²SCAN+rVV10", "starting_structure": "a calculated one from the Materials Cloud three-dimensional crystals database, as copied in the data set Massive Atomic Diversity"}, "values": {"filled_shells": {"Ag 4d": {"electrons_per_atom": 9.9, "centre_eV": -0.61, "lower_mark_eV": -2.3, "upper_mark_eV": -0.1}, "Au 5d": {"electrons_per_atom": 8.8, "centre_eV": -4.56, "lower_mark_eV": -8.0, "upper_mark_eV": -2.3}, "C 2p": {"electrons_per_atom": 1.4, "centre_eV": -8.99, "lower_mark_eV": -10.9, "upper_mark_eV": -3.0}, "S 3p": {"electrons_per_atom": 1.4, "centre_eV": -7.18, "lower_mark_eV": -10.0, "upper_mark_eV": -4.3}, "O 2p": {"electrons_per_atom": 4.8, "centre_eV": -4.28, "lower_mark_eV": -8.1, "upper_mark_eV": -2.0}, "F 2p": {"electrons_per_atom": 5.1, "centre_eV": -6.33, "lower_mark_eV": -9.9, "upper_mark_eV": -4.3}}, "shares_within_0.3_eV_of_the_valence_band_top_percent": {"Ag 4d": 80, "O 2p": 14, "C 2p": 1, "F 2p": 1, "S 3p": 1, "the rest": 3}, "shares_within_0.3_eV_of_the_conduction_band_bottom_percent": {"O 2p": 44, "Au 5d": 41, "C 2p": 2, "S 3p": 2, "F 2p": 2, "Ag 4d": 1, "the rest": 9}, "shares_of_the_highest_filled_state_percent": {"Ag 4d": 75, "O 2p": 19, "C 2p": 1, "F 2p": 1, "the rest": 3}, "shares_of_the_lowest_empty_state_percent": {"O 2p": 43, "Au 5d": 41, "S 3p": 2, "C 2p": 2, "F 2p": 2, "Ag 4d": 1, "the rest": 9}}, "ground_state": {"method": "r²SCAN+rVV10", "program": "our DFT code", "energy_above_hull_meV_per_atom": 193, "magnetic_order": "none"}, "notes_on_the_results": {"notes": ["What a shell has below the lowest energy that is counted, as in the 2s bands of N, O and F, is left out, so its count can be short. That limit may run through a band here, so the marks and centres of C 2p and S 3p may depend on it.", "The remaining notes are on the crystal's structure and ground state.", "The crystal's relaxation moved far from the starting structure."]}, "run_times": {"this_property": ["Our DFT code, r²SCAN+rVV10 single point with density of states (68 atoms, 108 k-points, 576-point k-mesh for the density of states): 7.9 min on 16 vCPUs (AMD EPYC)."]}}